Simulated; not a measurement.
{"formula": "ZnAlGaO4", "space_group": "Fd-3m", "property": "random alloy", "of": {"alloy": "Zn(Al1-xGax)2O4", "x": 0.5}, "method": {"name": "r²SCAN on a special quasirandom cell of 112 atoms, at 0 K and without the entropy of mixing; the gap is HSE06's without spin–orbit coupling, self-consistent on one k-point, plus what a dense mesh adds in the end members, and with degenerate band edges averaged", "program": "The DFT code, and icet 4.0 for the arrangement", "known_error": "In our tests on crystals other than halides to which it gave 4 to 6 eV, HSE06 missed 14 measured band gaps by 0.4 eV on average, nearly always too narrow, and 28 edges of absorption by as much, either way; in 15 alloys, mostly of tetrahedral semiconductors, its bowing was 0.2 eV off on average."}, "notes": ["The distances are means over each shared site's 6 nearest atoms.", "The formation energy is relative to hcp Zn, fcc Al, α-Ga and O₂ molecules.", "Our list of phases has no other structure of this formula, so none was compared."], "caution": "Some of these results are doubtful; see the notes after them.", "values": {"band_gap_eV": 5.18, "band_gap_with_spin_orbit_eV": 5.18, "gap_type": null, "valence_top_at": "Γ", "conduction_bottom_at": "Γ", "bowing_at_this_x_eV": 0.48, "end_members_gaps_in_this_structure_eV": {"ZnAl2O4": 5.99, "ZnGa2O4": 4.4}, "mixing_energy_meV_per_atom": 6.1, "interaction_parameter_eV_per_shared_site": 0.085, "formation_energy_eV_per_atom": -2.448, "density_g_per_cm3": 5.44, "volume_Å3_per_atom": 9.87, "volume_above_vegards_law_percent": 0.1, "mean_nearest_neighbour_distances_Å": {"Al–O": 1.92, "Ga–O": 1.98}}, "structure": {"origin_choice": 2, "cell": {"a": 8.206}, "sites": [["Zn", "8a", 0.125, 0.125, 0.125], [{"Al": 0.5, "Ga": 0.5}, "16d", 0.5, 0.5, 0.5], ["O", "32e", 0.2629, 0.2629, 0.2629]], "relaxed_in": "r²SCAN", "starting_structure": "one between the relaxed ZnAl2O4 and ZnGa2O4, both begun in the structure of ZnAl2O4, which is a measured one from the Crystallography Open Database"}, "ground_state": {"method": "r²SCAN", "program": "dft", "energy_above_hull_meV_per_atom": 6}, "notes_on_the_results": {"notes": ["The direct and indirect gaps are too close to tell which is the smaller.", "The bowing is of the gap at Γ, which is 5.99 eV in ZnAl2O4 and 4.61 in ZnGa2O4.", "The structure is the supercell's average, in ZnAl2O4's symmetry, and the atoms lie up to 0.08 Å from its sites. A learned potential took the relaxation's first steps, and DFT finished it."]}, "run_times": {"this_property": ["r²SCAN single point, 6 runs (14 atoms): from 4 s (4×4×4 k-mesh, spin-polarised) to 17 s (4×4×4 k-mesh) on 4 vCPUs, summing to 50 s.", "r²SCAN relaxation, 2 runs (14 atoms, 4×4×4 k-mesh): 7 s (4 steps) and 11 s (5 steps) on 4 vCPUs.", "r²SCAN relaxation (112 atoms, 2×2×2 k-mesh, 3 steps): 52 s on 16 vCPUs (AMD EPYC).", "r²SCAN single point with band energies, 6 runs (14 atoms): from 4 s (4×4×4 k-mesh, bands at 32 k-points) to 10 s (4×4×4 k-mesh, bands at 2 k-points) on 4 vCPUs, summing to 37 s.", "r²SCAN single point with band energies (112 atoms, 1 k-point, bands at 13 k-points): 63 s on 16 vCPUs (AMD EPYC).", "The learned potential PET-MAD, first guess at the structure, which DFT may not use (14 atoms): 24 s on 4 vCPUs (AMD EPYC).", "The learned potential PET-MAD, relaxations of the shaken end members, with the choice of their supercell (112 atoms): 85 s on 4 vCPUs (AMD EPYC).", "HSE06 single point with band energies, 4 runs (14 atoms, bands at 2 k-points): from 12 s (4×4×4 k-mesh) to 21 s (2×2×2 k-mesh) on 16 vCPUs (AMD EPYC), summing to 68 s.", "icet and the learned potential PET-MAD, search for a special quasirandom structure, and its relaxation to start DFT from (112 atoms): 58 s on 4 vCPUs (AMD EPYC).", "r²SCAN+SOC single point with band energies, 2 runs (14 atoms, 2×2×2 k-mesh, bands at 2 k-points): 10 to 27 s each on 4 vCPUs (AMD EPYC).", "HSE06 single point with unfolded bands (112 atoms, 1 k-point, bands at 2 k-points): 7.6 min on 16 vCPUs (AMD EPYC).", "Together these used 3.2 vCPU-hours.", "Its runs, timed or not, include those on its pure end members."]}}